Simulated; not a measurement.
{"formula": "Ba8Sb5S", "space_group": "I-4", "property": "relaxed structure and formation energy", "method": {"name": "r²SCAN+rVV10", "program": "dft"}, "notes": ["A learned potential took the relaxation's first steps, and DFT finished it. No distortion of lower symmetry was looked for, except any that an order of spins or orbitals brings, so the crystal may be unstable against one.", "The values with spin–orbit coupling rest on a further run, with no atom moved. All the others leave it out.", "The hull is built from a list of measured and predicted phases of these elements, in the same method. Most of those were relaxed by a learned potential and then loosely by DFT, which in a few left the potential's cell as it was.", "The states at the Fermi level are averaged over about 0.1 eV.", "A label such as Ba1 counts that element's sites, in the structure's order.", "The formation energy is relative to bcc Ba, rhombohedral Sb and orthorhombic S₈.", "Our list of phases has no other structure of this formula, so none was compared."], "caution": "Some of these results are doubtful; see the notes after them.", "values": {"formation_energy_eV_per_atom": -1.443, "energy_above_hull_meV_per_atom": 33, "cohesive_energy_eV_per_atom": 3.93, "band_gap_eV": 0.0, "states_at_fermi_level_per_eV_per_atom": 0.67, "unenhanced_sommerfeld_coefficient_mJ_per_K2_per_mol_of_atoms": 1.58, "density_g_per_cm3": 5.25, "volume_Å3_per_atom": 39.29, "magnetic_order": "none", "formation_energy_with_spin_orbit_eV_per_atom": -1.45, "band_gap_with_spin_orbit_eV": 0.0, "states_at_fermi_level_with_spin_orbit_per_eV_per_atom": 0.44, "dimensions_of_bonding": 3, "is_polar": false, "nearest_neighbours_Å": {"Ba–S": 3.31, "Ba–Sb": 3.44}, "neighbours": {"Ba1": "1 S at 3.31 Å, 5 Sb at 3.44 to 3.82 Å and 2 Ba at 3.91 and 3.99 Å", "Ba2": "5 Sb at 3.45 to 3.69 Å, 1 S at 3.71 Å and 3 Ba (1 at 3.91, 1 at 3.93 and 1 at 3.99 Å)", "Sb1": "8 Ba (4 at 3.47 and 4 at 3.74 Å)", "Sb2": "8 Ba at 3.44 to 3.82 Å", "S": "8 Ba (4 at 3.31 and 4 at 3.71 Å)"}, "lowest_mixture_of_other_formulas": [{"formula": "Ba10Sb6S", "space_group": "P-31m", "share_of_atoms": 0.607, "formation_energy_eV_per_atom": -1.446, "structure_is_from": "our own calculations"}, {"formula": "Ba5Sb4", "space_group": "Cmce", "share_of_atoms": 0.321, "formation_energy_eV_per_atom": -1.316, "structure_is_from": "the Materials Project"}, {"formula": "BaS", "space_group": "Fm-3m", "share_of_atoms": 0.071, "formation_energy_eV_per_atom": -2.448, "structure_is_from": "the Materials Project"}], "energy_above_that_mixture_meV_per_atom": 33}, "structure": {"cell": {"a": 10.301, "c": 10.369}, "sites": [["Ba", "8g", 0.0688, 0.1899, 0.2994], ["Ba", "8g", 0.0733, 0.324, 0.9466], ["Sb", "2a", 0, 0, 0], ["Sb", "8g", 0.1249, 0.2496, 0.6242], ["S", "2c", 0, 0.5, 0.25]], "relaxed_in": "r²SCAN+rVV10", "before_relaxation": {"source": "a guess, made by putting other elements into a known structure and scaling its cell", "space_group": "I-4", "cell": {"a": 10.359, "c": 10.529}, "sites": [["Ba", "8g", 0.064, 0.1976, 0.2996], ["Ba", "8g", 0.0739, 0.3209, 0.9404], ["Sb", "2a", 0, 0, 0], ["Sb", "8g", 0.1256, 0.2501, 0.6218], ["S", "2c", 0, 0.5, 0.25]]}}, "notes_on_the_results": {"notes": ["No moments survive from a start with parallel spins.", "Its Fermi level lies about 0.3 eV below a gap of about 1.2 eV, with 1 hole between them for every 14 atoms.", "Spin–orbit coupling's change in the states at the Fermi level is so large that it may come from a sharp peak in the density of states, and is then unreliable."], "on_the_method": {"known_error": "On compounds with a large volume per atom in our tests, it missed measured formation enthalpies by 0.06 eV per atom and volumes by 1.7% on average. Its competing phases and elements may have used any of our builds. Put on one zero, their energies agreed within 0.13 meV per atom in nine of ten, but about one magnetic run in fifty ended in another state."}}, "run_times": {"relaxation_and_ground_state": ["The learned potential PET-MAD, first guess at the structure, which DFT may not use (14 atoms): 10 s on 4 vCPUs (Intel Xeon).", "r²SCAN+rVV10 single point, 2 runs (14 atoms): 20 s (4×4×4 k-mesh, light settings) and 34 s (3×3×3 k-mesh, spin-polarised) on 4 vCPUs (AMD EPYC).", "r²SCAN+rVV10 single point (14 atoms, 4×4×4 k-mesh, spin-polarised, light settings): 16 s on 16 vCPUs (AMD EPYC).", "r²SCAN+rVV10 relaxation, 2 runs (14 atoms): 20 s (72 k-points, 5 steps) and 21 s (192 k-points, 2 steps) on 16 vCPUs (AMD EPYC).", "r²SCAN+rVV10 single point with band energies (14 atoms, 96 k-points, bands at 89 k-points): 25 s on 16 vCPUs (AMD EPYC).", "r²SCAN+rVV10 single point with density of states (14 atoms, 32 k-points, 256-point k-mesh for the density of states): 16 s on 16 vCPUs (AMD EPYC).", "r²SCAN+rVV10+SOC single point with density of states (14 atoms, 32 k-points, 256-point k-mesh for the density of states): 46 s on 16 vCPUs (AMD EPYC).", "Together these used 43 vCPU-minutes."]}}